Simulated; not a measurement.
{"formula": "BaV2O6", "space_group": "C2/m", "property": "effective masses", "method": {"name": "r²SCAN without spin–orbit coupling or phonons, as the bare bands' conductivity masses, averaged over each edge's carriers at 300 K", "program": "The DFT code and BoltzTraP2 26.3.1"}, "notes": ["A carrier's mass is the harmonic mean over directions.", "The distance to the next band is the least at one k-point, among the states within 0.1 eV of the edge.", "Coordinates of k are in the reciprocal axes of the conventional cell.", "The remaining notes are on the crystal's structure and ground state.", "In our tests on thirteen oxides of pentavalent V, the gap in r²SCAN was from 13% narrower than the measured one to 30% wider, and more often wider."], "caution": "Some of these results are doubtful; see the notes after them.", "structure": {"cell": {"a": 9.112, "b": 3.659, "c": 7.66, "beta": 104.9}, "sites": [["Ba", "2a", 0, 0, 0], ["V", "4i", 0.1794, 0, 0.6241], ["O", "4i", 0.0101, 0, 0.6663], ["O", "4i", 0.2945, 0, 0.8342], ["O", "4i", 0.3054, 0, 0.4377]], "relaxed_in": "r²SCAN", "starting_structure": "a calculated one from the Alexandria database"}, "values": {"electron_mass_mₑ": 3.4, "electron_masses_by_direction_mₑ": {"along b": 1.5, "at 9° from [101]": 4.9, "at 19° from [10−1]": 26}, "electron_density_of_states_mass_mₑ": 7.7, "effective_density_of_conduction_states_at_300_K_per_cm3": 5.4e+20, "conduction_bottom_at": "near k = (0.86, 0, 0.25)", "distance_to_the_next_conduction_band_eV": 0.11, "hole_mass_mₑ": 1.8, "hole_masses_by_direction_mₑ": {"at 13° from [10−1]": 1.2, "at 21° from the normal to the ab plane": 1.6, "along b": 6.2}, "hole_density_of_states_mass_mₑ": 3.5, "effective_density_of_valence_states_at_300_K_per_cm3": 1.6e+20, "valence_top_at": "zone-boundary point k = (0.5, 0.5, 0)", "distance_to_the_next_valence_band_eV": 0.17}, "ground_state": {"method": "r²SCAN", "program": "dft", "energy_above_hull_meV_per_atom": 83, "magnetic_order": "none"}, "notes_on_the_results": {"notes": ["HSE06 puts the conduction bottom at zone-boundary point k = (1, 0, 0), so the electrons' masses may differ from these.", "The remaining notes are on the crystal's structure and ground state.", "The crystal lies 83 meV per atom above another structure of this formula, one from the Materials Project in space group C222."], "on_the_method": {"known_error": "We have no test on bands as narrow as its electrons', whose masses depend strongly on the functional, and whose real carriers often hop as small polarons, while in our tests the holes' masses of nine semiconductors were 13% off HSE06's."}}, "run_times": {"this_property": ["r²SCAN single point with band energies, 2 runs (9 atoms, 80 k-points): 6 s (bands at 1 k-point) and 16 s (bands at 134 k-points) on 4 vCPUs (AMD EPYC).", "r²SCAN single point with band energies, 4 runs (9 atoms, 80 k-points): from 8 s (bands at 265 k-points) to 10 s (bands at 320 k-points) on 16 vCPUs (AMD EPYC), summing to 37 s.", "BoltzTraP2, band interpolation and Boltzmann transport (9 atoms, 5 bands, 664 irreducible k-points): 10 s on 4 vCPUs (AMD EPYC).", "Together these used 12 vCPU-minutes."]}}